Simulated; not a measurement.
{"formula": "MgSc2Se4", "space_group": "Fd-3m", "property": "surface energy and band edges", "of": {"face": "(1 1 1)", "termination": "half a plane of Sc, with Mg at 0.81 Å beneath it as cut"}, "method": {"name": "r²SCAN on a slab, with HSE06 for the band edges that are marked so", "program": "dft", "known_error": "In our tests on ten faces, ionisation energies were on average 0.4 eV off in HSE06 and 0.8 in r²SCAN, and up to 1.1 and 1.7 too low (MgO), and seven faces' affinities 0.3 and 0.4 eV off on average, and up to 0.9 and 1.2; the surface energy is untested."}, "notes": ["The band edges are the crystal's own, and leave out the face's states in the gap.", "The cut leaves half of one plane on each side, and a face that ends in a whole plane can have very different values.", "The cut breaks 5.5 Sc–Se (2.71 Å) and 3.7 Mg–Se (2.57 Å) bonds per nm², for the two new faces together.", "The slab is bare and stoichiometric. A learned potential (PET-OMat) chose its cut and starting positions, from which r²SCAN relaxed it, with its middle held. A reconstruction may have been missed.", "The remaining notes are on the crystal's structure and ground state.", "The gap in r²SCAN is typically 20 to 30% too narrow, by our tests."], "caution": "Some of these results are doubtful; see the notes after them.", "structure": {"origin_choice": 2, "cell": {"a": 11.176}, "sites": [["Mg", "8a", 0.125, 0.125, 0.125], ["Sc", "16d", 0.5, 0.5, 0.5], ["Se", "32e", 0.2575, 0.2575, 0.2575]], "relaxed_in": "r²SCAN", "starting_structure": "a calculated one from the Materials Project", "slab": {"atoms": 84, "thickness_A": 19.4, "surface_cell": {"a": 7.9, "b": 13.69, "gamma": 90.0}}}, "values": {"surface_energy_J_per_m2": 0.76, "ionisation_energy_eV": 5.43, "electron_affinity_eV": 3.9, "ionisation_energy_hse06_eV": 5.7, "electron_affinity_hse06_eV": 3.67, "gap_at_face_eV": 1.15, "filled_surface_states_above_valence_top_eV": 0.38, "tensile_surface_stress_averaged_over_directions_N_per_m": 0.2, "outer_atoms_move_out_from_slab_middle_A": {"Sc": -0.53}}, "ground_state": {"method": "r²SCAN", "program": "dft", "energy_above_hull_meV_per_atom": 0, "magnetic_order": "none"}, "notes_on_the_results": {"notes": ["Relaxing moves Mg atoms by up to 1.7 Å, so the values are of a face that has rearranged, and may no longer end as it was cut.", "The surface stress isn't converged with thickness: a thinner slab gives 0.6 N/m.", "The remaining notes are on the crystal's structure and ground state.", "Learned potentials relaxed some other structures of this formula and put them higher, and DFT didn't calculate them, so one may still be lower."]}, "run_times": {"this_property": ["The learned potential PET-OMat, first guess at the structure, which DFT may not use (14 atoms): 16 s on 4 vCPUs (AMD EPYC).", "The learned potential PET-OMat, screening and relaxations of candidate slabs, 3 runs (at most 128 atoms): from 75 s (1 face) to 5.0 min (8 faces) on 16 vCPUs (Intel Xeon), summing to 7.8 min.", "r²SCAN single point, 7 runs: from 18 s (56 atoms, 2 k-points, cell with vacuum) to 4.5 min (84 atoms, 28 k-points, cell with vacuum) on 16 vCPUs (AMD EPYC), summing to 12 min.", "r²SCAN single point, 8 runs: from 16 s (14 atoms, 42 k-points) to 86 s (56 atoms, 6 k-points, cell with vacuum) on 4 vCPUs, summing to 6.4 min.", "r²SCAN relaxation in a fixed cell, 5 runs (6 k-points, cell with vacuum): from 38 s (42 atoms, 5 steps) to 2.7 min (84 atoms, 6 steps) on 16 vCPUs (AMD EPYC), summing to 9.6 min.", "r²SCAN relaxation in a fixed cell (56 atoms, 6 k-points, cell with vacuum, 8 steps): 4.0 min on 4 vCPUs (Intel Xeon 6975P-C).", "r²SCAN single point with band energies, 3 runs (6 k-points, cell with vacuum): from 1.8 min (84 atoms, bands at 14 k-points) to 5.4 min (84 atoms, bands at 17 k-points) on 16 vCPUs (AMD EPYC), summing to 9.6 min.", "r²SCAN single point with band energies (14 atoms, 3×3×3 k-mesh, bands at 1 k-point): 8 s on 4 vCPUs (AMD EPYC).", "HSE06 single point (14 atoms, 3×3×3 k-mesh): 13 s on 16 vCPUs (AMD EPYC).", "HSE06 single point, 3 runs (cell with vacuum): from 28 min (56 atoms, 2 k-points) to 34 min (42 atoms, 4 k-points) on 16 vCPUs (AMD EPYC), summing to 96 min.", "Together these used 37 vCPU-hours.", "These runs were for 3 cuts of its faces together."]}}